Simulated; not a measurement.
{"formula": "Mg3RuRh2In3", "space_group": "P-62m", "property": "electric field gradients and quadrupole couplings", "method": {"name": "r²SCAN", "program": "dft", "known_error": "In our tests on 74 crystals, 83 quadrupole couplings of various elements lay typically 10% from the measured ones, and within 25% four times in five, though small ones can be far off."}, "notes": ["The gradients are for atoms at rest. Vzz is the tensor's principal value of largest size. A coupling is the size of eQVzz/h, for the isotope's tabulated quadrupole moment Q (Stone, IAEA, INDC(NDS)-0833, 2021).", "Spin–orbit coupling is left out, which can move the gradients at and beside In. In our tests it moved some heavy elements' by next to nothing, and Bi's in Bi₂Se₃ by over half."], "caution": "Some of these results are doubtful; see the notes after them.", "structure": {"cell": {"a": 7.633, "c": 3.18}, "sites": [["Mg", "3f", 0.3841, 0, 0], ["Ru", "1a", 0, 0, 0], ["Rh", "2d", "1/3", "2/3", 0.5], ["In", "3g", 0.7129, 0, 0.5]], "relaxed_in": "r²SCAN", "starting_structure": "a calculated one from the Alexandria database"}, "values": {"sites": {"Mg": {"Vzz_1e21_V_per_m2": -0.75, "asymmetry": 0.23, "isotope": "25Mg", "quadrupole_coupling_size_MHz": 3.61, "highest_NQR_line_MHz": 1.07}, "Ru": {"Vzz_1e21_V_per_m2": -4.94, "asymmetry": 0.0, "isotope": "101Ru", "quadrupole_coupling_size_MHz": 55.0, "highest_NQR_line_MHz": 16.5}, "Rh": {"Vzz_1e21_V_per_m2": -0.4, "asymmetry": 0.0}, "In": {"Vzz_1e21_V_per_m2": -13.1, "asymmetry": 0.7, "Vzz_axis": "at right angles to c", "isotope": "115In", "quadrupole_coupling_size_MHz": 245, "highest_NQR_line_MHz": 39.1}}}, "ground_state": {"method": "r²SCAN", "program": "dft", "energy_above_hull_meV_per_atom": 110, "magnetic_order": "none"}, "notes_on_the_results": {"notes": ["By Löwdin's projections, In's p orbital along the axis of Vzz holds 0.91 electrons, and the two across it 0.81 each on average. These counts move charge from anions to cations, so they compare only between sites with like neighbours, and to about 0.03 electron. In our tests an imbalance of under 0.2 electron followed the gradient poorly.", "At Mg, Ru and Rh, a coarser mesh of k-points may change the gradient by up to a quarter, or by 0.04 × 10²¹ V/m² where it is small."]}, "run_times": {"this_property": ["r²SCAN single point with electric field gradients (9 atoms, 3,146 k-points): 12 s on 16 vCPUs (AMD EPYC).", "r²SCAN single point with electric field gradients (9 atoms, 1,620 k-points): 91 s on 4 vCPUs (Intel Xeon).", "r²SCAN single point (9 atoms, 784 k-points): 48 s on 4 vCPUs (Intel Xeon).", "Together these used 12 vCPU-minutes."]}}